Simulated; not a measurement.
{"formula": "CdZnS2", "space_group": "Pna2_1", "property": "point defect", "of": {"defect": "Cd vacancy"}, "method": {"name": "r²SCAN supercell at one k-point, searched from several starting structures in PBEsol, corrected for its size, and set against HSE06's band edges", "program": "VASP 6.6.1, with our DFT code for the band edges and the permittivity, and pydefect 0.10.1 for the correction", "known_error": "This sort of defect wasn't checked systematically, but donors' levels deeper than 0.1 eV were 0.4 eV from measured ones on average, and anion vacancies' 0.6 eV, and localised holes were up to 0.8 eV too deep; formation energies were 0.5 eV off for Schottky and Frenkel pairs, nearly all in halides, and a like calculation of neutral oxygen vacancies was 0.8 eV off."}, "notes": ["Charges from +4 to −2 were calculated, in a supercell of 48 atoms whose images lie 9.5 Å apart. There, at one mean-value k-point, away from Γ, VASP relaxed 48 defect structures with PBEsol, and then, with r²SCAN, the best at each charge that the defect held. A relaxation stops, often at its first step in the second functional, once it is predicted to gain under 4 meV more in the first or 8 meV in the second, and that gain is counted. One that runs out of steps may have up to 50 meV left. The size correction (after Kumagai and Oba) uses a static permittivity of 8.6 to 9.2 by axis.", "At a charge of 0 or above, the vacancy's holes can bond the anions around it in many ways. So further starting structures brought those anions together, or moved one towards the empty site. The most promising new structures, if any, were also relaxed in r²SCAN, and count where it finds them clearly lower. A still lower one isn't ruled out.", "The remaining notes are on the crystal's structure and ground state.", "The gap in r²SCAN is typically 20 to 30% too narrow, by our tests."], "caution": "Some of these results are doubtful; see the notes after them.", "structure": {"cell": {"a": 6.866, "b": 7.988, "c": 6.5}, "sites": [["Cd", "4a", 0.0876, 0.1235, 0], ["Zn", "4a", 0.0781, 0.6261, -0.0003], ["S", "4a", 0.0678, 0.6115, 0.6402], ["S", "4a", 0.097, 0.1386, 0.6083]], "relaxed_in": "r²SCAN", "starting_structure": "a calculated one from the Alexandria database"}, "values": {"host_band_gap_eV": 2.69, "stable_charges": [2, -1, -2], "further_charges_may_be_stable": true, "transition_levels": [{"charges": "+2/-1", "above_valence_band_eV": null, "below_conduction_band_eV": null}, {"charges": "-1/-2", "above_valence_band_eV": 1.2, "below_conduction_band_eV": 1.49, "kind": "hole localised at the defect"}], "formation_energy_with_fermi_level_at_valence_band_top_eV": {"+4": 1.35, "+2": 1.17, "+1": 2.07, "0": 2.59, "-1": 3.27, "-2": 4.47}, "formation_energy_with_fermi_level_in_mid_gap_eV": 1.79, "growth_for_these_energies": {"favours_the_defect": "most", "chemical_potentials_from_elements_at_0_K_eV": {"Cd": -1.62}, "in_equilibrium_with": ["the phases into which the crystal would decompose, in its place", "elemental S", "solid CdS from the Materials Project"]}, "opposite_growth": {"chemical_potentials_from_elements_at_0_K_eV": {"Cd": 0.0}, "in_equilibrium_with": ["the phases into which the crystal would decompose, in its place", "elemental Cd"], "adds_to_formation_energy_eV": 1.62}, "unpaired_electrons": {"+2": 0, "-1": 1, "-2": 0}, "capture_of_a_carrier": {"charge_before": -1, "captures": "electron", "zero_phonon_line_eV": 1.49, "relaxation_energy_eV": 0.33, "mean_phonon_energy_meV": 24, "huang_rhys_factor": 14.0, "classical_barrier_to_nonradiative_capture_eV": 0.99, "emission_peak_if_radiative_eV": 1.15, "emission_width_at_300_K_eV": 0.32}}, "ground_state": {"method": "r²SCAN", "program": "our DFT code", "energy_above_hull_meV_per_atom": 6, "magnetic_order": "none"}, "notes_on_the_results": {"notes": ["Aligned by the mean electrostatic potential, HSE06's valence-band top lies 0.42 eV below r²SCAN's, and its conduction-band bottom 0.19 eV above r²SCAN's, whose gap is 2.07 eV with the supercell's settings. Unless it is said below, a deep level stays put while those edges move, so its depth changes by that edge's shift.", "The level (+2/−1) isn't settled, since if the localised hole comes out too deep, it comes out too near the valence band. The crossing (+2/−2) doesn't depend on that, and lies 0.83 eV above the valence-band top. At the level (−1/−2) the hole is localised on a single S (one with 1 Cd and 2 Zn neighbours). Its energy is taken from the orbital that it empties, in the distorted cell with that orbital filled, since r²SCAN would spread it out, and moves with the valence-band top from r²SCAN to HSE06.", "At a charge of −2, its 4 nearest S (at first 2.54 Å away) move about 0.1 Å inwards. At a charge of +2, one S atom nearby moves 2.3 Å, into the empty site, and then has 2 S at 2.10 Å. At a charge of −1 the defect has the localised hole. 60% of its orbital is on one S, with 14% in all on two more S nearby. The first S's 2 bonds to Zn, of 2.27 Å, lengthen by 0.08 Å, and its bond to Cd, of 2.48 Å, lengthens by 0.09 Å. The S moves 0.24 Å relative to those neighbours.", "At a charge of 0 it or the atoms near it can rearrange, but the best such structure that was found misses being stable by 0.02 eV where it comes nearest: one S atom nearby moves 1.2 Å towards the site, and then has 1 S at 2.12 Å and 1 Zn at 2.41 Å, while one other S atom moves 0.8 Å towards the site.", "These energies put the crystal 6 meV per atom above its competing phases of other formulas, which is within the functional's error, so it is taken as level with them, which narrows the chemical potentials' range or fixes them.", "At a charge of −1 the defect can capture an electron from the conduction-band bottom, which frees 1.49 eV. The atoms then move, by 3.3 amu^½ Å in mass-weighted distance, and give 0.33 eV to phonons, so the emission peaks at 1.15 eV. Of that relaxation, 0.08 eV is the correction for the cell's size, mostly for the ions' polarisation beyond it. The motion and its forces are only those within the cell. By the forces that set off that motion, the phonons' mean energy is 24 meV, and so the Huang–Rhys factor is 14. That makes the band 0.21 eV wide at half its height in the cold, and 0.32 eV at 300 K. The two states' parabolas cross 0.99 eV up, which is the classical barrier to capture without light. Any error in HSE06's gap passes into these energies. Stiff modes rule the phonons' mean energy, so the Huang–Rhys factor is a lower bound. In our tests in GaN, this method's emission peaks were 0.15 to 0.9 eV too low.", "These numbers aren't settled, and are only for information. With the Fermi level at the valence-band top, the formation energy came out at 1.32 eV at a charge of +3. Counted from the valence-band top, the runs put the level (+2/−1) at 0.70 eV.", "With the Fermi level less than 0.45 eV below the conduction-band bottom its energy is below zero, so it would form until it had pushed the Fermi level back.", "The size correction reaches 2.1 eV, so the energy at a charge of +4 is less sure. Only the nearest neighbours are listed, so longer bonds may be left out. HSE06 often makes so wide a gap too narrow, by a few tenths of an eV or, in the widest, by over 2 eV, so levels may lie further from one edge or both than is given, and one just inside the true gap may be missed. The edges' error also passes into the formation energies of charged states, and of those with a shallow or localised carrier."]}, "run_times": {"this_property": ["Our DFT code, r²SCAN single point (16 atoms, 36 k-points): 22 s on 4 vCPUs (AMD EPYC).", "Our DFT code, HSE06 single point (16 atoms, 36 k-points): 91 s on 16 vCPUs (AMD EPYC).", "Our DFT code, r²SCAN single point with band energies (16 atoms, 54 k-points, bands at 4 k-points): 28 s on 4 vCPUs (AMD EPYC).", "Our DFT code, r²SCAN DFPT Γ-point phonons, permittivity and Born charges with their ground state (16 atoms, 48 k-points, 150-point k-mesh for the density and further k-points of its own for the field's response): 2.8 min on 16 vCPUs (AMD EPYC).", "pydefect, finite-size charge corrections, 51 runs: 2 to 4 s each on 4 vCPUs, summing to 2.0 min.", "Its runs, timed or not, include those on the perfect crystal, and any on an element, but not those behind its hull of competing phases."]}}